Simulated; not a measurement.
{"formula": "CrPdP", "space_group": "P-62m", "property": "magnetocrystalline anisotropy and orbital moments", "method": {"name": "r²SCAN with spin–orbit coupling, in the projected form, by second variation, summed by tetrahedra, without the spins' canting", "program": "dft", "known_error": "On 20 ferromagnetic metals in our tests, given their measured structures and orders, it had the measured easy direction for 16 and the anisotropy constant within a factor of two for 10, but another order can reverse its sign. r²SCAN has no unique form for spins that can tilt. On 60 random magnets with small cells, in the DFT code but with smearing, older PAW data and coarser k-meshes, the spin–orbit part in its multicollinear form, which we trust less, differed from the projected form's by a median of 21%, and had the other sign for 6."}, "notes": ["The anisotropy field is 2K/M, the magnetic hardness is √(K/μ₀M²), and the bound on the energy product is for a coercivity as large as that field.", "The anisotropy is for 0 K, and includes the dipolar energy. We haven't tested the orbital moments against measurements.", "An element's sites are numbered as they come in the structure.", "The remaining notes are on the crystal's structure and ground state.", "r²SCAN can give a metal moments that are too large, or that the real one lacks, and can choose the wrong order.", "r²SCAN's large moments on Cr made several metals' volumes over 5% too large in our tests."], "structure": {"cell": {"a": 6.41, "c": 3.589}, "sites": [["Cr", "3f", 0.3949, 0, 0], ["Pd", "3g", 0.7326, 0, 0.5], ["P", "1a", 0, 0, 0], ["P", "2d", "1/3", "2/3", 0.5]], "relaxed_in": "r²SCAN", "starting_structure": "a calculated one from the Materials Project"}, "values": {"anisotropy_constant_MJ_per_m3": 0.098, "anisotropy_energy_meV_per_magnetic_atom": 0.026, "easy_axis": "c", "direction_is_clear_of_the_k_point_error": true, "anisotropy_field_T": 0.28, "magnetic_hardness_parameter": 0.4, "bound_on_the_energy_product_kJ_per_m3": 132, "spin_magnetisation_T": 0.87, "orbital_moments_μB": {"spins along c": {"Cr": -0.005, "Pd": 0.009, "P1": 0.002, "P2": 0.002}, "spins along a": {"Cr": -0.013, "Pd": 0.009, "P1": 0.004, "P2": 0.0}}}, "ground_state": {"method": "r²SCAN", "program": "dft", "energy_above_hull_meV_per_atom": 0, "magnetic_order": "ferromagnetic"}, "notes_on_the_results": {"notes": ["Spin–orbit coupling is added to the collinear state by second variation. In r²SCAN the spin moments within atomic spheres are Cr 3.23, Pd −0.10, P1 −0.21, P2 −0.21 μB.", "The easy axis is c. Spins at right angles to it, along a, cost 0.0261 meV per magnetic atom more, so K = 0.098 MJ/m³, to within about 0.033 from the k-points and how they are summed.", "In meV per magnetic atom, the energy along a less that along c is made of +0.051 from spin–orbit coupling in second variation with smearing, −0.017 from removing the smearing and −0.008 from the dipolar fields between the atoms (without a sample's shape). Half the change in each element's spin–orbit energy is Cr −0.048, Pd +0.101, P −0.008. That splits what two elements cause together equally between them, and would add up to the first part if second order were exact.", "Orbital moments are means over a site's atoms, projected on orthogonalised (Löwdin) atomic orbitals, in second variation, and positive where parallel to the atom's spin.", "The dipolar part is summed over the spin density of the run without spin–orbit coupling. It leaves out each atom's field on itself, taking an atom to be all the points that lie nearest to it. With touching spheres as the atoms, it would be −0.0087 meV per magnetic atom, in place of −0.0080.", "In its projected form, r²SCAN sees the spin density only along the direction that is being tested, so a tilt of the spins away from that direction has no exchange field. Symmetry lets the spins cant when they lie along some of these directions. The projected form leaves out the energy of that canting, which can exceed the whole anisotropy, and reverse its sign.", "The finest k-mesh has 3,168 points. The directions' energies are summed on it by tetrahedra, which have no smearing but converge more slowly with the k-mesh. The density, the spin and orbital moments and the elements' shares have a Gaussian smearing of 0.1 eV. The PAW data and the cutoff, of 528 eV, are the defaults of the DFT code."]}, "run_times": {"this_property": ["r²SCAN single point (9 atoms, 396 k-points, spin-polarised): 47 s on 4 vCPUs (Intel Xeon).", "NumPy and SciPy, dipolar sum over the spin density: 5 s on 4 vCPUs (Intel Xeon).", "r²SCAN single point with force-theorem magnetic anisotropy, continued from the converged state (9 atoms, 396 k-points, 3,168-point k-mesh for the non-self-consistent bands, spin-polarised): 3.2 min on 4 vCPUs (Intel Xeon).", "Together these used 16 vCPU-minutes."]}}